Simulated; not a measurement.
{"material": "amorphous SiO₂/largely crystalline HfO₂ with an oxide layer of 50% Mg and 50% U", "family": "dipole layers between amorphous silica and largely crystalline hafnia", "design": {"dopant": "U", "codopant": "Mg", "share": 50}, "added_cations_1e14_per_cm2": {"Mg": 3.63, "U": 3.63}, "method": "Learned potentials made this structure. NEP89 quenched the two films, and PET-MAD relaxed them, and then, with every mass set to 25 u, melted the middle of the stack at 5000 K, held it at 3200 K for 4.5 ps, cooled it to 1400 K in 9 ps and then to 100 K, and relaxed it. r²SCAN at 500 eV (PAW, Γ point, dipole correction) then relaxed it for up to 12 steps, towards 0.12 eV/Å. Atoms tagged 0 stayed where the potentials put them, and those tagged 2 moved as one body. The undoped stacks' and crystalline oxides' values were calculated beforehand in the DFT code, with the same PAW files. A threshold shift is the vacuum step of a blank, which is the same stack with a layer of HfO₂, less this stack's.", "check_against_measurements": "This method missed its check: for six elements, differences between mean shifts were 0.32 V off, where 0.25 was allowed and predicting no change gives 0.44. That supports a large change's direction, and not its size. The other quantities are unchecked. No measured shift was compared for U.", "limits": "There is no silicon channel, gate metal or fixed charge, and the layer was put at the interface by hand. The potentials have no explicit long-range electrostatics. PET-MAD's energies favour large dipoles more than r²SCAN's do, so it probably exaggerates differences between layers. The slab's free faces can set its gap. The melt's height is fixed by an assumed volume for each oxide, which the added thickness mostly repeats.", "note": "This is one small glass. Its step scatters from glass to glass by 0.6 to 1.2 V, depending on the layer, so only the mean of many is a prediction. A state's shares are as the DFT code divides it among the atoms, and another division would give other shares.", "zero_of_the_shifts": "The blank only adds HfO₂ to HfO₂, which should shift nothing, yet its vacuum step lies 0.26 ± 0.05 V from that of the stack with no layer, for an unknown cause. So the zero of these shifts is unsure by about that much, and those from the blank were mostly more negative than the measured ones.", "threshold_shift_of_all_cells_V": {"mean": -0.366, "standard_error": 0.068, "cells": 126, "mean_from_the_stack_with_no_layer": -0.092}, "r2SCAN": {"vacuum_step_hafnia_less_silica_eV": -0.777, "slab_gap_eV": 0.906, "highest_filled_state_shares": {"O": 0.96, "Si": 0.0, "Hf": 0.04, "U": 0.0, "Mg": 0.0}, "lowest_empty_state_shares": {"O": 0.1, "Si": 0.0, "Hf": 0.0, "U": 0.9, "Mg": 0.0}, "threshold_shift_V": -0.903, "largest_force_left_eV_per_angstrom": 0.146, "dopants": {"Mg": {"effective_coordination_number": 3.9, "oxygen_bond_angstrom": 2.008, "share_of_its_oxygens_on_Si": 0.62, "share_of_its_oxygens_on_Hf": 0.15}, "U": {"effective_coordination_number": 4.57, "oxygen_bond_angstrom": 2.024, "share_of_its_oxygens_on_Si": 0.43, "share_of_its_oxygens_on_Hf": 0.43}}, "Si_O_Si_bridges": 37, "oxygens_on_one_Si": 22, "O_O_bonds": 0}, "structure_from_the_learned_potentials": {"cell_angstrom": [10.5, 10.5, 30.0], "elements": "O O Si O O Si O Si Si O O O Si O O O O O O O O O O Si O O O O O Si Si O Si Si O O O O Si O O O O Si Si O Si Si Si O O Si Si O Si O O O Si O O O Si O Si O O Si O O O Si O O Hf O O O Hf O Hf O O O O O O Hf O O Hf O O O O O Hf O Hf O Hf O Hf O Hf Hf O Hf Hf Hf O Hf O O Hf O O Hf O Hf O Hf O O O O O O O O Hf Hf O Hf O O O O Hf O Hf O O O U O O O Mg U O Mg O O O U Mg U O Mg O O O O O O O O", "tags": "101110010000011110111100011001100101111000100010100000101101001000011010121221211211122112111121122211222212222121212122112212211112111222211212111111111111111111111111", "positions_angstrom": [[5.066, 8.23, 13.489], [4.267, 9.809, 9.092], [3.178, 0.923, 12.205], [2.902, 10.006, 12.986], [7.444, 1.428, 16.029], [1.011, 0.326, 7.045], [6.202, 9.382, 7.172], [5.792, 2.375, 12.695], [4.406, 6.244, 7.513], [1.91, 1.123, 5.943], [3.037, 5.492, 7.904], [6.726, 3.792, 5.484], [10.164, 8.204, 6.932], [1.141, 6.417, 10.234], [7.151, 2.079, 11.813], [2.237, 2.027, 12.913], [9.867, 1.647, 11.654], [7.624, 4.59, 7.902], [2.377, 8.805, 10.58], [6.065, 2.62, 14.253], [4.506, 0.613, 15.305], [2.778, 0.863, 10.628], [8.337, 10.475, 8.162], [10.288, 6.881, 9.473], [7.386, 8.302, 9.21], [1.792, 3.954, 9.613], [6.958, 8.413, 11.715], [5.408, 3.419, 7.766], [9.9, 5.67, 8.467], [3.004, 4.859, 16.535], [6.359, 7.462, 12.9], [10.489, 1.35, 7.75], [3.357, 1.663, 6.47], [2.031, 5.13, 10.708], [8.288, 2.269, 6.83], [8.924, 3.949, 17.069], [4.776, 1.156, 12.371], [4.91, 3.694, 12.34], [8.153, 8.429, 10.643], [9.252, 4.658, 5.98], [2.946, 2.609, 7.751], [0.332, 9.541, 6.319], [7.687, 6.94, 13.705], [2.288, 4.052, 8.079], [7.985, 3.82, 6.512], [8.599, 2.178, 9.466], [8.54, 2.511, 11.084], [4.647, 9.438, 7.551], [2.74, 10.032, 9.656], [0.233, 6.815, 6.297], [1.908, 10.267, 8.269], [6.268, 4.406, 8.755], [8.918, 1.454, 8.068], [4.84, 5.424, 6.148], [0.117, 0.059, 15.398], [10.433, 8.205, 8.546], [5.836, 6.157, 12.02], [6.234, 4.167, 10.325], [7.622, 9.087, 7.825], [9.022, 6.949, 10.562], [4.16, 0.255, 6.698], [5.475, 5.844, 8.722], [8.005, 3.39, 18.283], [4.175, 7.852, 7.304], [10.364, 5.351, 6.935], [8.543, 8.26, 6.772], [1.026, 4.237, 7.078], [5.108, 4.907, 11.332], [8.984, 3.96, 11.748], [4.233, 2.712, 5.554], [9.264, 9.467, 11.056], [5.255, 3.833, 6.169], [0.285, 4.133, 14.335], [6.911, 0.593, 24.456], [4.589, 0.521, 19.385], [6.914, 4.093, 24.466], [1.66, 0.591, 24.457], [1.085, 2.127, 18.763], [2.955, 9.333, 24.087], [3.445, 9.478, 18.886], [7.0, 5.779, 20.397], [9.681, 2.341, 22.697], [0.357, 0.494, 20.817], [8.595, 9.715, 19.15], [2.963, 0.625, 20.697], [9.352, 7.593, 24.509], [6.959, 5.839, 22.504], [5.546, 2.301, 16.114], [5.621, 4.313, 20.732], [6.956, 9.343, 22.499], [1.604, 5.835, 20.413], [5.929, 0.335, 20.809], [1.488, 4.503, 16.904], [5.76, 7.602, 20.882], [6.96, 2.349, 22.502], [5.836, 6.098, 18.783], [10.23, 5.391, 17.059], [1.708, 5.837, 22.504], [2.958, 2.337, 24.09], [6.912, 7.594, 24.458], [7.056, 9.103, 20.45], [1.704, 10.485, 15.71], [8.207, 9.339, 24.083], [4.428, 9.335, 22.697], [0.294, 0.591, 22.983], [8.208, 2.339, 24.087], [3.665, 5.312, 10.714], [8.208, 5.84, 24.089], [2.956, 5.835, 24.092], [0.293, 7.59, 22.983], [4.101, 7.587, 24.514], [2.131, 2.558, 20.357], [4.106, 4.085, 24.516], [6.045, 9.101, 18.703], [5.542, 7.587, 22.986], [0.53, 7.693, 20.862], [4.43, 5.837, 22.704], [10.233, 0.758, 18.921], [1.66, 7.587, 24.459], [0.297, 4.09, 22.987], [0.684, 4.052, 20.912], [1.988, 9.316, 20.367], [9.352, 0.587, 24.508], [9.679, 9.341, 22.691], [8.307, 7.412, 20.306], [4.1, 0.582, 24.51], [1.71, 2.347, 22.503], [5.57, 0.878, 17.612], [8.431, 1.827, 18.633], [2.988, 4.475, 19.964], [4.438, 7.663, 18.538], [5.547, 4.089, 22.991], [3.017, 5.393, 15.01], [4.716, 4.294, 18.874], [0.357, 6.102, 18.846], [4.433, 2.34, 22.703], [1.706, 9.338, 22.5], [9.356, 4.088, 24.51], [5.542, 0.587, 22.984], [10.465, 7.076, 12.809], [9.811, 7.889, 19.056], [1.663, 4.09, 24.465], [9.79, 0.154, 16.832], [9.68, 5.84, 22.7], [1.45, 6.236, 13.89], [1.371, 4.585, 12.094], [2.743, 6.724, 12.603], [10.326, 1.393, 14.469], [3.576, 8.362, 12.027], [0.297, 2.812, 13.018], [10.046, 9.306, 14.51], [10.355, 9.072, 12.562], [3.609, 5.852, 17.697], [2.289, 8.045, 14.848], [4.061, 3.611, 16.712], [7.483, 10.42, 17.223], [8.866, 5.904, 12.309], [3.526, 9.463, 15.117], [8.181, 4.44, 19.504], [8.881, 7.783, 15.238], [2.966, 7.371, 20.007], [3.988, 2.404, 19.24], [7.42, 9.017, 15.975], [6.419, 3.41, 17.792], [0.699, 9.377, 18.792], [4.302, 8.384, 16.644], [9.176, 7.233, 17.285], [10.483, 6.409, 15.314]]}, "structure_after_r2SCAN": {"cell_angstrom": [10.5, 10.5, 30.0], "elements": "O O Si O O Si O Si Si O O O Si O O O O O O O O O O Si O O O O O Si Si O Si Si O O O O Si O O O O Si Si O Si Si Si O O Si Si O Si O O O Si O O O Si O Si O O Si O O O Si O O Hf O O O Hf O Hf O O O O O O Hf O O Hf O O O O O Hf O Hf O Hf O Hf O Hf Hf O Hf Hf Hf O Hf O O Hf O O Hf O Hf O Hf O O O O O O O O Hf Hf O Hf O O O O Hf O Hf O O O U O O O Mg U O Mg O O O U Mg U O Mg O O O O O O O O", "tags": "101110010000011110111100011001100101111000100010100000101101001000011010121221211211122112111121122211222212222121212122112212211112111222211212111111111111111111111111", "positions_angstrom": [[5.002, 7.923, 13.516], [4.267, 9.809, 9.092], [3.141, 0.575, 12.276], [2.818, 9.643, 13.014], [7.395, 0.962, 15.888], [1.011, 0.326, 7.045], [6.202, 9.382, 7.172], [5.705, 2.002, 12.602], [4.406, 6.244, 7.513], [1.91, 1.123, 5.943], [3.037, 5.492, 7.904], [6.726, 3.792, 5.484], [10.164, 8.204, 6.932], [1.092, 6.327, 10.284], [7.093, 1.827, 11.728], [2.262, 1.723, 13.017], [9.826, 1.432, 11.619], [7.624, 4.59, 7.902], [2.46, 8.576, 10.439], [5.952, 2.348, 14.148], [4.454, 0.244, 15.312], [2.668, 0.637, 10.723], [8.337, 10.475, 8.162], [10.288, 6.881, 9.473], [7.386, 8.302, 9.21], [1.785, 3.907, 9.603], [6.66, 7.737, 11.542], [5.408, 3.419, 7.766], [9.9, 5.67, 8.467], [3.06, 4.503, 16.475], [6.249, 7.048, 12.975], [10.489, 1.35, 7.75], [3.357, 1.663, 6.47], [1.986, 5.034, 10.746], [8.288, 2.269, 6.83], [8.974, 3.492, 16.969], [4.765, 0.694, 12.383], [4.726, 3.174, 12.044], [7.956, 8.193, 10.707], [9.252, 4.658, 5.98], [2.946, 2.609, 7.751], [0.332, 9.541, 6.319], [7.676, 6.727, 13.704], [2.288, 4.052, 8.079], [7.985, 3.82, 6.512], [8.599, 2.178, 9.466], [8.496, 2.339, 11.093], [4.647, 9.438, 7.551], [2.731, 9.905, 9.635], [0.233, 6.815, 6.297], [1.908, 10.267, 8.269], [6.268, 4.406, 8.755], [8.918, 1.454, 8.068], [4.84, 5.424, 6.148], [0.114, -0.288, 15.42], [10.433, 8.205, 8.546], [5.694, 5.585, 12.464], [6.242, 4.156, 10.332], [7.622, 9.087, 7.825], [9.019, 6.869, 10.558], [4.16, 0.255, 6.698], [5.475, 5.844, 8.722], [8.021, 2.998, 18.185], [4.175, 7.852, 7.304], [10.364, 5.351, 6.935], [8.543, 8.26, 6.772], [1.026, 4.237, 7.078], [5.024, 4.599, 11.399], [8.945, 3.732, 11.85], [4.233, 2.712, 5.554], [8.851, 9.282, 11.403], [5.255, 3.833, 6.169], [0.454, 3.663, 14.404], [7.002, 0.165, 24.444], [4.642, 0.112, 19.38], [7.005, 3.665, 24.454], [1.751, 0.163, 24.445], [1.144, 1.722, 18.754], [3.047, 8.906, 24.076], [3.509, 9.064, 18.862], [7.069, 5.364, 20.379], [9.772, 1.913, 22.685], [0.425, 0.081, 20.811], [8.642, 9.336, 19.146], [3.031, 0.206, 20.68], [9.444, 7.165, 24.497], [7.05, 5.412, 22.493], [5.519, 1.902, 16.031], [5.71, 3.887, 20.679], [7.047, 8.915, 22.487], [1.664, 5.414, 20.408], [5.985, -0.092, 20.79], [1.524, 4.228, 16.84], [5.826, 7.181, 20.845], [7.051, 1.922, 22.491], [5.903, 5.686, 18.77], [10.224, 4.987, 17.089], [1.799, 5.409, 22.493], [3.049, 1.909, 24.078], [7.003, 7.166, 24.446], [7.111, 8.686, 20.446], [1.708, 10.132, 15.707], [8.298, 8.912, 24.071], [4.519, 8.908, 22.685], [0.385, 0.163, 22.971], [8.3, 1.911, 24.075], [3.635, 5.21, 10.807], [8.299, 5.412, 24.078], [3.048, 5.407, 24.08], [0.384, 7.162, 22.972], [4.192, 7.159, 24.503], [2.209, 2.15, 20.348], [4.197, 3.657, 24.505], [6.11, 8.718, 18.673], [5.633, 7.159, 22.975], [0.611, 7.289, 20.839], [4.522, 5.41, 22.692], [10.29, 0.367, 18.951], [1.751, 7.159, 24.448], [0.388, 3.662, 22.975], [0.766, 3.631, 20.888], [2.06, 8.9, 20.351], [9.444, 0.16, 24.496], [9.77, 8.913, 22.679], [8.373, 7.003, 20.298], [4.192, 0.154, 24.498], [1.802, 1.919, 22.492], [5.633, 0.52, 17.601], [8.418, 1.428, 18.573], [3.051, 4.077, 19.919], [4.516, 7.248, 18.548], [5.638, 3.662, 22.979], [3.068, 5.05, 14.942], [4.774, 3.884, 18.851], [0.396, 5.694, 18.852], [4.524, 1.912, 22.691], [1.797, 8.91, 22.489], [9.447, 3.66, 24.499], [5.633, 0.16, 22.973], [10.43, 6.783, 12.86], [9.881, 7.488, 19.075], [1.754, 3.662, 24.453], [9.806, -0.144, 16.846], [9.772, 5.412, 22.689], [1.409, 5.919, 13.959], [1.336, 4.365, 12.101], [2.611, 6.591, 12.675], [10.363, 0.976, 14.376], [3.571, 8.098, 11.94], [0.325, 2.485, 13.006], [10.005, 8.92, 14.645], [10.078, 8.747, 12.735], [3.705, 5.474, 17.629], [2.173, 7.642, 15.084], [4.048, 3.204, 16.644], [7.527, 10.096, 17.259], [8.834, 5.694, 12.295], [3.484, 9.059, 15.149], [8.243, 4.062, 19.384], [8.83, 7.396, 15.339], [3.038, 6.953, 19.98], [4.048, 1.994, 19.213], [7.427, 8.68, 16.025], [6.447, 3.029, 17.682], [0.749, 8.998, 18.779], [4.355, 8.02, 16.611], [9.209, 6.828, 17.307], [10.332, 5.919, 15.266]]}, "run_times": ["melt and quench of 2 cells with the learned potential PET-MAD, 64 runs (168 atoms): 2,465 to 4,937 s each on 4 vCPUs (AMD EPYC, Intel Xeon).", "r²SCAN relaxation, 128 runs (168 atoms): 427 to 2,432 s each on 16 vCPUs (AMD EPYC, Intel Xeon).", "HSE06 single point, 4 runs (168 atoms): 837 to 1,033 s each on 16 vCPUs (AMD EPYC)."]}